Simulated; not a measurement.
{"formula": "Al2TeSe2", "space_group": "I4_1md", "property": "piezoelectric response", "method": {"name": "r²SCAN+rVV10, from the Berry phases and stresses of strained cells, the Born charges and the vibrations at Γ, at 0 K, with the response to a field in r²SCAN", "program": "dft", "known_error": "In our tests of r²SCAN on three crystals like wurtzite, d₃₃ was 2 to 20% from the measured one, and a soft crystal's coefficients, or those whose electrons' and atoms' parts largely cancel, can be much further off."}, "notes": ["The coefficients are the independent ones of one domain, in Voigt's notation, with x along a and y in the plane of a and b. e is for a held strain, and d for a free crystal. Both change sign in the inverted crystal.", "The values leave out spin–orbit coupling.", "The remaining notes are on the crystal's structure and ground state.", "The gap in r²SCAN+rVV10 is typically 20 to 30% too narrow, by our tests.", "With spin–orbit coupling a gap in r²SCAN+rVV10 is usually too narrow, so it needn't be nearer the real one than the gap without."], "values": {"largest_longitudinal_e_C_per_m2": 0.1, "largest_longitudinal_d_pC_per_N": 1.9, "largest_shear_d_pC_per_N": 3.8, "size_of_hydrostatic_d_pC_per_N": 1.6, "largest_longitudinal_g_mV_m_per_N": 31.8, "largest_thickness_coupling_k2_percent": 0.3, "largest_shear_thickness_coupling_k2_percent": 0.5, "largest_clamped_film_e31f_C_per_m2": 0.12, "largest_harvesting_figure_GPa": 0.25, "e_C_per_m2": {"e15": -0.08, "e31": -0.11, "e33": 0.04}, "d_pC_per_N": {"d15": -3.8, "d31": -1.8, "d33": 1.9}, "elastic_constants_GPa": {"C11": 65.3, "C12": 12.2, "C13": 13.7, "C33": 47.8, "C44": 21.9, "C66": 13.4}}, "structure": {"cell": {"a": 7.27, "c": 10.669}, "sites": [["Al", "8b", 0, 0.2213, 0], ["Te", "4a", 0, 0, 0.6017], ["Se", "8b", 0, 0.25, 0.2249]], "relaxed_in": "r²SCAN+rVV10", "starting_structure": "a calculated one, made by putting other elements into a structure from the Materials Project or the Crystallography Open Database and relaxing it with the learned potential PET-OMat"}, "ground_state": {"method": "r²SCAN+rVV10", "program": "dft", "energy_above_hull_meV_per_atom": 0, "magnetic_order": "none"}, "notes_on_the_results": {"notes": ["The longitudinal e is largest in size along any direction 58° from c, at −0.10 C/m². Of that, +0.09 comes from the electrons with the atoms held, and −0.19 from the atoms' shifts.", "A plate's most nearly longitudinal thickness vibration has a coupling k² of up to 0.3%, with the plate's normal along (x, y, z) = (0.59, 0.59, 0.54). Along it, the static permittivity with the cell held is 7.7, and the stiffness against stretching is 54 GPa. A shear thickness vibration's k² is up to 0.5%, with the normal along (x, y, z) = (0.35, 0.35, 0.87). Its motion is along (x, y, z) = (0.59, 0.59, −0.56), with an e of 0.08 C/m² in size and a stiffness at zero field of 19.0 GPa. The static permittivity along that normal is 7.1.", "In a film that its substrate holds in the plane, the transverse coefficient e₃₁,f, which is the charge on its faces for a stretch in the plane, is up to 0.12 C/m² in size, with the film's normal along c. With that normal, e₃₁,f is −0.12 C/m² for any stretch in the plane. Of the −0.12, +0.29 comes from the electrons with the atoms held, and −0.41 from the atoms' shifts, to which the vibration at 315 cm⁻¹ (75% Al and 25% Se, by kinetic energy) gives −0.51. The harvesting figure e₃₁,f²/ε is up to 0.25 GPa, with the normal along c, where the film's relative permittivity is 6.8.", "In size, the largest longitudinal d is 1.9 pC/N, along c. The largest voltage coefficient g of a plate with electrodes on its faces, which is d over the free crystal's permittivity, both along its normal, is 31.8 mV m/N, along c. The largest shear coefficient of any cut is 3.8 pC/N in size, with the field along any direction normal to c, and the shear in a plane that contains the field. The hydrostatic coefficient, which is the polarisation that an equal pressure on all sides gives, is 1.6 pC/N in size. For a field along the polar axis, in whichever sense gives the larger result, the least of the three principal strain coefficients is −1.8 pC/N."]}, "run_times": {"this_property": ["r²SCAN+rVV10 finite-difference Γ-point phonons with their ground state (10 atoms, 75 k-points): 52 s on 16 vCPUs (Intel Xeon).", "r²SCAN DFPT permittivity and Born charges with their ground state (10 atoms, 75 k-points, further k-points of its own for the field's response): 16 s on 16 vCPUs (AMD EPYC).", "r²SCAN+rVV10 single point with Berry-phase polarisation, 4 runs (10 atoms, 4×4×4 k-mesh): 20 to 48 s each on 4 vCPUs (Intel Xeon), summing to 2.1 min.", "r²SCAN+rVV10 single point with Berry-phase polarisation (10 atoms, 4×4×4 k-mesh): 3 s on one H100 GPU.", "Together these used 27 vCPU-minutes and 3 s of an H100."]}}